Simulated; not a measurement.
{"formula": "MoO3", "space_group": "Pnma", "property": "the cohesive energy", "method": {"name": "diffusion Monte Carlo on cohesion, starting from the crystal as relaxed in r²SCAN+rVV10", "program": "QMCPACK 4.4.0; Quantum ESPRESSO 7.5", "as_run": ["QMCPACK calculated the energy by diffusion Monte Carlo, with the nodes of LDA's orbitals, for the structure that r²SCAN+rVV10 relaxed, and moved no atom."], "by_quantity": ["cohesive energy: diffusion Monte Carlo"], "in_general": "Fixed-node diffusion Monte Carlo on LDA's orbitals with ccECP pseudopotentials, extrapolated from two supercells and two time steps, without vibrations or spin–orbit coupling. In our tests this set-up missed twelve simple crystals' measurements without zero-point energy (Goldzak et al., 2022) by 0.05 eV per atom on average and 0.12 at most. r²SCAN's average was 0.06. This set-up missed some compounds of Ti or later groups' metals by up to 0.8. Quantum ESPRESSO gives the crystal's orbitals and size corrections, and QMCPACK its energy. The free atoms are QMCPACK's on PySCF's orbitals, or PySCF's alone for H, Li, Be, Na and Mg. Our own scripts extrapolate the energies.", "caveats": ["In our tests, compounds of Nb, Mo, Rh, Pd, W and Pt were bound too weakly, by up to 1.5 eV for each such atom, so the cohesive energy of MoO₃ may be up to 0.38 eV per atom too low, beyond its error.", "The error is that of the walks' statistics and of the extrapolation from two supercells to an endless crystal, with an allowance for the fixed nodes and the pseudopotentials. That allowance, 0.06 eV per atom, mostly cancels between two forms of one formula. But a run scatters by about 0.02, or about its statistical error where that is larger, and such scatter doesn't cancel."]}, "notes": ["QMCPACK calculated the energy by diffusion Monte Carlo, with the nodes of LDA's orbitals, for the structure that r²SCAN+rVV10 relaxed, and moved no atom.", "The error is that of the walks' statistics and of the extrapolation from two supercells to an endless crystal, with an allowance for the fixed nodes and the pseudopotentials. That allowance, 0.06 eV per atom, mostly cancels between two forms of one formula. But a run scatters by about 0.02, or about its statistical error where that is larger, and such scatter doesn't cancel. The statistical error is a chosen aim, which longer walks would lower."], "structure": {"cell": {"a": 13.766, "b": 3.677, "c": 3.907}, "sites": [["Mo", "4c", 0.105, 0.25, 0.0779], ["O", "4c", 0.0889, 0.25, 0.5205], ["O", "4c", 0.2256, 0.25, 0.0345], ["O", "4c", 0.4338, 0.25, 0.4999]], "relaxed_in": "r²SCAN+rVV10", "starting_structure": "a measured one from the Crystallography Open Database"}, "values": {"cohesive_energy_by_diffusion_Monte_Carlo_in_eV_per_atom": 5.4, "correction_by_diffusion_Monte_Carlo_to_the_cohesive_energy_in_eV_per_atom": null}, "notes_on_the_results": {"notes": ["Cohesive energy by diffusion Monte Carlo: 5.40 ± 0.09 eV per atom, from free atoms with the same pseudopotentials, without zero-point motion.", "r²SCAN+rVV10 itself gives 5.71 eV per atom. The difference, −0.31, doesn't count as a correction, since this set-up may have a larger error for such a compound.", "The walks were in supercells of 32 and 96 atoms at a time step of 0.025 Ha⁻¹, and in the smaller at 0.05 too. Their cohesive energies were first corrected in LDA, by +0.025 and +0.001 eV per atom for their k-points, and by −0.247 and −0.082 for their size, after Kwee, Zhang and Krakauer (2008). The extrapolation to an endless crystal then changes the larger's by +0.020, and that to no time step by −0.070. The walks' statistics alone give an error of 0.056. In our tests, compounds of Nb, Mo, Rh, Pd, W and Pt were bound too weakly, by up to 1.5 eV for each such atom, so the cohesive energy of MoO₃ may be up to 0.38 eV per atom too low, beyond its error."], "on_the_method": {"uncertainty_of_the_calculation": {"cohesive energy": "0.09 eV per atom"}}}, "run_times": {"this_calculation": ["Quantum ESPRESSO, LDA ground states without and with the KZK finite-size correction (16 atoms, 72 k-points, 420 Ry cutoff): 17 min on 32 vCPUs (AMD EPYC)."]}}